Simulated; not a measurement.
{"formula": "LaAl3", "space_group": "P6_3/mmc", "property": "surface energy and work function", "of": {"face": "(0 0 0 1)", "termination": "LaAl3, with LaAl3 at 2.29 Å beneath it as cut"}, "method": {"name": "r²SCAN on a slab", "program": "dft", "known_error": "In our r²SCAN tests, work functions were 0.2 eV too low on average and up to 0.7 (37 faces of 16 crystals), and five elements' mean surface energies within 21% of measurement; compounds' are untested."}, "notes": ["The surface stress is rough: in our test on one face of a metal, it went from 0.8 to 1.9 N/m with the mesh and the thickness.", "The cut breaks 15.3 Al–Al (2.78 Å) and 15.3 La–Al (3.24 Å) bonds per nm², for the two new faces together.", "The slab is bare and stoichiometric. A learned potential (PET-OMat) chose its cut and starting positions, from which r²SCAN relaxed it. A reconstruction may have been missed, and no other thickness was tried."], "caution": "The crystal's structure or ground state is in some doubt; see the notes after the results.", "values": {"surface_energy_J_per_m2": 1.26, "work_function_eV": 3.35, "tensile_surface_stress_averaged_over_directions_N_per_m": 0.6, "outer_atoms_move_out_from_slab_middle_A": {"La": -0.07, "Al": -0.1}}, "structure": {"cell": {"a": 6.732, "c": 4.57}, "sites": [["La", "2c", "1/3", "2/3", 0.25], ["Al", "6h", 0.8638, 0.7276, 0.25]], "relaxed_in": "r²SCAN", "starting_structure": "a calculated one from the Materials Project", "slab": {"atoms": 24, "thickness_A": 13.7, "surface_cell": {"a": 6.73, "b": 6.73, "gamma": 120.0}}}, "ground_state": {"method": "r²SCAN", "program": "dft", "energy_above_hull_meV_per_atom": 0, "magnetic_order": "none"}, "notes_on_the_results": {"notes": ["The remaining notes are on the crystal's structure and ground state.", "Learned potentials relaxed some other structures of this formula and put them higher, and DFT didn't calculate them, so one may still be lower."]}, "run_times": {"this_property": ["The learned potential PET-OMat, first guess at the structure, which DFT may not use (8 atoms): 8 s on 4 vCPUs (Intel Xeon).", "The learned potential PET-OMat, screening and relaxations of candidate slabs, 3 runs (at most 112 atoms): from 19 s (1 face) to 2.5 min (11 faces) on 16 vCPUs, summing to 3.2 min.", "r²SCAN relaxation in a fixed cell, 3 runs (24 atoms, cell with vacuum): from 12 s (36 k-points, 4 steps) to 26 s (36 k-points, 5 steps) on 16 vCPUs (AMD EPYC), summing to 64 s.", "r²SCAN single point, 3 runs (24 atoms, cell with vacuum): from 11 s to 34 s (both of those: 81 k-points) on 16 vCPUs (AMD EPYC), summing to 68 s.", "r²SCAN single point, 3 runs (8 atoms): from 14 s (1,215 k-points) to 58 s (1,296 k-points) on 4 vCPUs (AMD EPYC), summing to 1.8 min.", "Together these used 95 vCPU-minutes.", "These runs were for 3 cuts of its faces together."]}}